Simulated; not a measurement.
{"formula": "BaSbTeO6", "space_group": "P312", "property": "Bader charges", "method": {"name": "r²SCAN, with Bader's analysis of the density", "program": "our DFT code", "known_error": "In our tests on over 100 crystals, our DFT code's and VASP's mean charges of an element differed by 0.01 e in the median, and by about 0.3 e at most, in perchlorates, where our DFT code's match a calculation with all the electrons."}, "notes": ["A Bader charge is not an oxidation state: in a salt it's usually smaller, and in an alloy it also counts how the atoms share the space.", "Our own script averages the atoms' charges, and gives any maximum of the density on a bond between two like atoms of a non-metal or metalloid to those atoms.", "Electrons between the atoms, as in an electride, count as an atom's unless the density has a maximum there.", "The values leave out spin–orbit coupling.", "The remaining notes are on the crystal's structure and ground state.", "Without a U, r²SCAN can turn an insulating oxide or halide with moments into a metal.", "r²SCAN can give a metal moments that are too large, or that the real one lacks, and can choose the wrong order.", "By the formula's charges, its Sb or Te has a partly filled s shell, so in the real crystal those ions may split into two valences, and have no moments. In our tests the lowest forms of BaBiO₃, SrBiO₃ and BiO₂ had two Bi sites and no moments."], "caution": "The crystal's structure or ground state is in some doubt; see the notes after the results.", "values": {"mean_charges_e": {"Ba": 1.71, "Sb": 3.0, "Te": 2.79, "O": -1.25}, "mean_basin_volumes_Å3": {"Ba": 26.5, "Sb": 9.4, "Te": 11.7, "O": 16.7}}, "structure": {"cell": {"a": 5.444, "c": 5.76}, "sites": [["Ba", "1a", 0, 0, 0], ["Sb", "1d", "1/3", "2/3", 0.5], ["Te", "1f", "2/3", "1/3", 0.5], ["O", "6l", 0.0079, 0.3901, 0.6963]], "relaxed_in": "r²SCAN", "starting_structure": "a calculated one from the Alexandria database"}, "ground_state": {"method": "r²SCAN", "program": "our DFT code", "energy_above_hull_meV_per_atom": 130, "magnetic_order": "ferromagnetic", "kind_of_order_is_decided_in_this_method": false}, "notes_on_the_results": {"notes": ["The remaining notes are on the crystal's structure and ground state.", "The magnetic order is undecided, since no order with opposed spins was tried."]}, "run_times": {"this_property": ["Our DFT code, r²SCAN single point with Bader charges (9 atoms, 9×9×9 k-mesh, spin-polarised): 34 s on 16 vCPUs (AMD EPYC)."]}}